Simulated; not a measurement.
{"molecule": "ZrCl3(NHtBu)", "what": "The cross section and rate for the ionisation of (tert-butylamido)trichlorozirconium by electrons, with its polarisability, in the gas", "formula": "C4H10Cl3NZr", "ligands": {"NHtBu": "tert-butylamido"}, "about": "Each species is calculated as one molecule in vacuum, in its lowest form found. Molecules are chosen to fill series, and some have never been made.", "series": ["The ions of MCl3(NHtBu), in the gas", "The ions of ZrCl3X, in the gas"], "method": {"structure": "The lowest form found of the neutral, a singlet, from starts that the learned potential OrbMol-v2 proposed. It was relaxed in ωB97X-D3(BJ), in PySCF.", "cross_section": "The binary-encounter-Bethe (BEB) model of Kim and Rudd (Phys. Rev. A 50, 3954), a formula with no fitted constant, on the binding and kinetic energies of Hartree–Fock orbitals from PySCF 2.15.1. Those are in def2-TZVP. The level with the largest share (98%) of the orbital that ωB97X-D3(BJ)'s ion lacks is moved to ωB97M-V's vertical ionisation energy, as is any that lies above that, and the others keep Hartree–Fock's energies, which are often too deep. The rates depend strongly on those levels, so they're rougher than the peak. It's the total over all the ions that a collision gives, but leaves out excitation followed by autoionisation. Orbitals of like energies are listed together. Atoms beyond Ne have that basis uncontracted, and SBKJC core potentials, after Huo and Kim (Chem. Phys. Lett. 319, 576). Ionisation from those cores is left out.", "on_G₀W₀'s_levels": "The same sum, on ωB97X-D3(BJ)'s orbitals in that basis, with their binding energies from PySCF's G₀W₀ (density-fitted, by analytic continuation), and with no level moved. Each estimates a band of the photoelectron spectrum, without spin–orbit coupling, though beyond about 20 eV a real band often breaks up into satellites. Levels that DFT puts deeper than 40 eV only keep DFT's energies, and are marked so. A level's make-up is Löwdin's, in the free atoms' orbitals.", "dipole_and_polarisability": "ωB97M-V without its VV10 term, in PySCF, with all electrons in x2c-TZVPPall and diffuse functions. The polarisability is the electronic part alone, from the dipole in small static fields."}, "checks_against_measurements": ["On 1 measured peak cross section of a transition metal's compound, BEB on Hartree–Fock's levels is off by 0.30 Å² (2.0%), but that is too few to judge. BEB on G₀W₀'s levels is off by 9.7%.", "The rates, and the cross sections away from the peak, aren't checked.", "On 23 measured first photoelectron bands of transition metals' compounds (mostly closed shells), G₀W₀ is off by a mean of 0.25 eV (2.6%) and at most 0.7 eV, which passes the limit of 5% that was set beforehand. Their deeper levels aren't checked.", "On 16 measured polarisabilities (of hydrides, halides, three metallocenes and OsO4), ωB97M-V is off by a mean of 0.31 Å³ (3.6%), which passes the limit of 6% that was set beforehand, as do its trends. It had no case like this one, so this counts as unchecked."], "vertical_ionisation_energy_eV": {"ωB97M-V": 9.41, "PBE0-D3(BJ)": 9.18, "r²SCAN-D4": 9.04, "B2GP-PLYP-D3(BJ)": 9.42}, "Hartree–Fock_orbitals_[binding_eV,kinetic_eV,electrons]": [[10.8, 40.0, 2, "moved to the ionisation energy"], [12.4, 23.6, 2], [12.7, 24.3, 4], [12.9, 30.6, 2], [13.2, 29.0, 2], [13.3, 22.8, 4], [13.6, 31.9, 2], [14.0, 29.8, 6], [14.2, 24.9, 2], [14.5, 28.0, 2], [15.0, 29.9, 2], [15.3, 27.0, 2], [15.8, 29.3, 2], [17.1, 26.5, 2], [17.3, 29.7, 2], [18.1, 30.8, 2], [21.0, 37.4, 2], [25.9, 34.7, 4], [28.2, 42.7, 2], [29.1, 16.0, 6], [32.5, 43.8, 2], [43.4, 40.4, 6], [70.8, 27.8, 2], [306.1, 435.9, 8], [423.4, 601.9, 2]], "BEB_cross_section_Å²": {"10 eV": 0.0771, "12 eV": 0.351, "15 eV": 2.27, "20 eV": 8.03, "30 eV": 16.2, "50 eV": 23.0, "70 eV": 24.6, "100 eV": 24.0, "200 eV": 19.1, "500 eV": 11.2, "1000 eV": 6.76}, "its_peak": {"eV": 76, "Å²": 24.7}, "BEB_rate_coefficient_for_Maxwellian_electrons_m³_per_s": {"kT = 2 eV": {"value": 3.6e-16, "with_the_methods'_highest_and_lowest_ionisation_energies": [3.6e-16, 4e-16]}, "kT = 3 eV": {"value": 3.6e-15, "with_the_methods'_highest_and_lowest_ionisation_energies": [3.6e-15, 3.8e-15]}, "kT = 5 eV": {"value": 2.7e-14, "with_the_methods'_highest_and_lowest_ionisation_energies": [2.7e-14, 2.8e-14]}, "kT = 10 eV": {"value": 1.6e-13, "with_the_methods'_highest_and_lowest_ionisation_energies": [1.6e-13, 1.6e-13]}}, "on_G₀W₀'s_levels": {"G₀W₀_levels_[binding_eV,kinetic_eV,electrons,make-up]": [[9.7, 40.9, 2, "60% N 2p"], [11.5, 23.9, 2, "99% Cl 3p"], [11.8, 24.6, 4, "88% Cl 3p"], [11.8, 32.9, 2, "50% Cl 3p, 22% C 2p"], [12.2, 29.3, 2, "47% Cl 3p, 34% C 2p"], [12.3, 23.5, 4, "80% Cl 3p"], [12.7, 32.6, 2, "56% C 2p, 23% H 1s"], [12.9, 29.6, 6, "52% Cl 3p"], [13.1, 26.5, 2, "76% Cl 3p"], [13.8, 29.5, 4, "47% C 2p, 34% H 1s"], [14.4, 27.5, 2, "58% C 2p, 33% H 1s"], [14.7, 30.0, 2, "48% C 2p, 29% H 1s"], [15.8, 27.0, 2, "63% C 2p, 25% H 1s"], [15.9, 30.3, 2, "55% C 2p, 20% H 1s"], [16.6, 31.1, 2, "49% C 2p, 22% H 1s"], [18.9, 38.4, 2, "27% H 1s, 23% C 2p"], [22.9, 35.5, 4, "47% C 2s, 32% H 1s"], [24.2, 16.0, 6, "90% Cl 3s"], [24.4, 43.6, 2, "32% C 2s, 24% N 2s"], [27.7, 44.1, 2, "35% C 2s, 32% N 2s"], [38.1, 40.3, 6, "96% Zr 4p"], [62.2, 27.8, 2, "97% Zr 4s", "DFT's"], [280.1, 435.5, 8, "99% C 1s", "DFT's"], [392.3, 601.3, 2, "100% N 1s", "DFT's"]], "BEB_cross_section_Å²": {"10 eV": 0.0303, "12 eV": 0.396, "15 eV": 3.7, "20 eV": 10.4, "30 eV": 19.6, "50 eV": 26.8, "70 eV": 28.2, "100 eV": 27.3, "200 eV": 21.4, "500 eV": 12.4, "1000 eV": 7.46}, "its_peak": {"eV": 72, "Å²": 28.2}, "BEB_rate_coefficient_for_Maxwellian_electrons_m³_per_s": {"kT = 2 eV": 5.1e-16, "kT = 3 eV": 4.9e-15, "kT = 5 eV": 3.6e-14, "kT = 10 eV": 1.9e-13}, "agreement": "Its first level, at 9.74 eV, is 4% above ωB97M-V's vertical ionisation energy. Its peak is 14% above that on Hartree–Fock's levels, and its rate at kT = 3 eV is 38% above theirs."}, "in_ωB97M-V": {"dipole_moment_D": 3.76, "mean_polarisability_Å³": 21.0}, "atoms_in_ωB97X-D3(BJ)_Å": "Zr 0.000 0.000 0.000; Cl -0.958 0.498 -2.087; Cl -1.017 1.272 1.695; Cl 2.303 0.368 -0.038; C -1.397 -3.384 1.938; C -1.386 -2.767 0.534; C -1.377 -3.862 -0.539; C -2.606 -1.859 0.349; N -0.178 -1.935 0.384; H -0.510 -4.020 2.092; H -2.293 -4.009 2.084; H -1.392 -2.594 2.705; H -0.488 -4.505 -0.433; H -2.271 -4.501 -0.454; H -1.361 -3.414 -1.545; H -2.629 -1.063 1.112; H -3.538 -2.435 0.449; H -2.611 -1.400 -0.654; H 0.671 -2.481 0.501", "run_times": ["ωB97X-D3(BJ) relaxations of a neutral species, with its vibrations, and its single points in four functionals and with spin–orbit coupling, and its ions at that structure, its Hartree–Fock orbitals and its dipole in small fields, in PySCF (19 atoms): 1,021 s on 16 vCPUs (AMD EPYC).", "ωB97X-D3(BJ) single points of a neutral and its cation, with the neutral's Hartree–Fock orbitals and G0W0 levels, in PySCF (19 atoms): 334 s on 16 vCPUs (Intel Xeon)."]}